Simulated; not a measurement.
{"formula": "Cs3PaSe8", "space_group": "I-42m", "property": "relaxed structure and formation energy", "method": {"name": "r²SCAN+rVV10", "program": "dft", "known_error": "On compounds of Pa to Cm in our tests, with or without rVV10, it missed over 50 measured formation enthalpies by 0.07 to 0.08 eV per atom and 147 volumes by 2.2% on average. Its competing phases and elements may have used any of our builds. Put on one zero, their energies agreed within 0.13 meV per atom in nine of ten, but about one magnetic run in fifty ended in another state."}, "notes": ["A learned potential took the relaxation's first steps, and DFT finished it. No distortion of lower symmetry was looked for, except any that an order of spins or orbitals brings, so the crystal may be unstable against one.", "The values with spin–orbit coupling rest on a further run, with no atom moved. All the others leave it out. With Pa to Cm we haven't tested the coupling's effect on the formation energy against measurement, and it can differ much between functionals and between programs.", "The hull is built from a list of measured and predicted phases of these elements, in the same method. Most of those were relaxed by a learned potential and then loosely by DFT, which in a few left the potential's cell as it was.", "In our tests the cohesive energies of Th to Cm missed by up to 1 eV per atom.", "A label such as Cs1 counts that element's sites, in the structure's order.", "The formation energy is relative to bcc Cs, tetragonal Pa and trigonal Se.", "Our list of phases has no other structure of this formula, so none was compared.", "Few compounds of Pa have been made, so a missing competing phase is likelier than usual.", "Protactinium has no stable isotope, so this crystal is radioactive.", "The gap in r²SCAN+rVV10 is typically 20 to 30% too narrow, by our tests.", "With spin–orbit coupling a gap in r²SCAN+rVV10 is usually too narrow, so it needn't be nearer the real one than the gap without."], "values": {"formation_energy_eV_per_atom": -1.144, "energy_above_hull_meV_per_atom": 0, "cohesive_energy_eV_per_atom": 3.71, "band_gap_eV": 1.51, "gap_is_direct": false, "least_direct_gap_eV": 1.6, "density_g_per_cm3": 4.91, "volume_Å3_per_atom": 35.53, "magnetic_order": "none", "formation_energy_with_spin_orbit_eV_per_atom": -1.149, "band_gap_with_spin_orbit_eV": 1.33, "least_direct_gap_with_spin_orbit_eV": 1.36, "dimensions_of_bonding": 3, "is_polar": false, "nearest_neighbours_Å": {"Se–Se": 2.37, "Pa–Se": 2.82, "Cs–Se": 3.41}, "neighbours": {"Cs1": "8 Se (4 at 3.41 and 4 at 3.62 Å)", "Cs2": "12 Se (4 at 3.57, 4 at 4.11 and 4 at 4.16 Å)", "Pa": "8 Se (4 at 2.82 and 4 at 2.87 Å)", "Se1": "1 Se at 2.37 Å, 1 Pa at 2.82 Å and 3 Cs (1 at 3.41 and 2 at 3.57 Å)", "Se2": "1 Se at 2.37 Å, 1 Pa at 2.87 Å and 5 Cs (1 at 3.62, 2 at 4.11 and 2 at 4.16 Å)"}, "lowest_mixture_of_other_formulas": [{"formula": "Cs2Se5", "space_group": "P2_12_12_1", "share_of_atoms": 0.583, "formation_energy_eV_per_atom": -0.75, "structure_is_from": "the Materials Project"}, {"formula": "CsPaSe3", "space_group": "Pm-3m", "share_of_atoms": 0.417, "formation_energy_eV_per_atom": -1.641, "structure_is_from": "OQMD"}], "energy_above_that_mixture_meV_per_atom": -22}, "structure": {"cell": {"a": 9.179, "c": 10.12}, "sites": [["Cs", "2a", 0, 0, 0], ["Cs", "4d", 0, 0.5, 0.25], ["Pa", "2b", 0, 0, 0.5], ["Se", "8i", 0.1391, 0.1391, 0.2864], ["Se", "8i", 0.2211, 0.2211, 0.4958]], "relaxed_in": "r²SCAN+rVV10", "before_relaxation": {"source": "a calculated one from the Alexandria database", "space_group": "I-42m", "cell": {"a": 9.376, "c": 10.441}, "sites": [["Cs", "2a", 0, 0, 0], ["Cs", "4d", 0, 0.5, 0.25], ["Pa", "2b", 0, 0, 0.5], ["Se", "8i", 0.138, 0.138, 0.2916], ["Se", "8i", 0.2173, 0.2173, 0.4978]]}}, "notes_on_the_results": {"notes": ["The relaxed crystal is itself among the listed phases, one from Alexandria.", "No moments survive from a start with parallel spins.", "The band gap is indirect, from the zone-boundary point k = (0.5, 0.5, 0) to the zone-boundary point k = (0.5, 0, 0.5). The least direct gap lies at the zone-boundary point k = (0.5, 0.5, 0). Here k is in the reciprocal axes of the conventional cell."]}, "run_times": {"relaxation_and_ground_state": ["The learned potential PET-MAD, first guess at the structure, which DFT may not use (12 atoms): 13 s on 4 vCPUs (AMD EPYC).", "r²SCAN+rVV10 single point, 2 runs (12 atoms): 12 s (16 k-points) and 23 s (3×3×3 k-mesh, spin-polarised) on 4 vCPUs.", "r²SCAN+rVV10 relaxation (12 atoms, 3×3×3 k-mesh, 7 steps): 44 s on 4 vCPUs (Intel Xeon).", "r²SCAN+rVV10 relaxation (12 atoms, 5×5×5 k-mesh, 2 steps): 20 s on 16 vCPUs (Intel Xeon).", "r²SCAN+rVV10 single point with band energies, 3 runs (12 atoms, 3×3×3 k-mesh): from 10 s (bands at 44 k-points) to 16 s (bands at 31 k-points) on 16 vCPUs, summing to 38 s.", "r²SCAN+rVV10+SOC single point with band energies, 2 runs (12 atoms, 16 k-points): 35 s (with a search for the band edges over many further k-points) and 36 s (bands at 8 k-points) on 16 vCPUs (Intel Xeon).", "Together these used 41 vCPU-minutes."]}}